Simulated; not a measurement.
{"conductor": "NbAs (TaAs type)", "space_group": "I4_1md (109)", "shape": "a free-standing (112) film whose faces are the two unlike sides of one cut, with the upper ending in Nb", "atoms_in_the_bare_cut's_repeat": "Nb10As10", "nominal_thickness_nm_at_r²SCAN's_lattice": 1.13, "series": ["The (112) films of NbAs (TaAs type) whose faces are the two unlike sides of one cut, with the upper ending in Nb", "Conductors' bare films of about 1.15 nm in thickness"], "about": "The ballistic conductance counts the channels that are open along the current, with the atoms at rest. It's the most that this perfect periodic structure could pass, with ideal contacts, and isn't a resistivity: a real line conducts far less once it's longer than a mean free path, and roughness can scatter its surface's states most.", "method": "Plane-wave PAW DFT in VASP, in r²SCAN, PBEsol and RPBE, at 450 eV, with the datasets As and Nb_pv, about 15 Å of vacuum and no dipole correction. The structure is r²SCAN's, and in PBEsol and RPBE it's scaled evenly to that method's own bulk volume, without being relaxed again. The self-consistent run, which gives the work function, has a Gaussian smearing of 0.06 eV, and k-points that span 60 Å or more. In its fixed potential we took the bands and their slopes at 108 k-points in r²SCAN. Our own script then continued each level linearly across its cell of that mesh, found the chemical potential at 300 K, and averaged the number of open channels over the electrons' energies. The bulk's values are calculated likewise, along the same direction, with our tests' finer mesh and shorter step, which may still leave them a few per cent too high. The nominal thickness is that of a layer that holds the conductor's atoms at the bulk's mean volume for an atom. The excess energy is at 0 K, over as much of the bulk crystal as its atoms make. 1 fΩ m² is 10⁻¹⁵ Ω m², and one quantum is 77.5 µS.", "structure_found_by": "It's a flat cut through the crystal. It keeps r²SCAN's bulk lattice along its plane, in the shortest repeat. PBEsol relaxed all its atoms, both as cut and from a shaken start with no symmetry. The shaken one ended no lower, to within 7 meV, so r²SCAN then relaxed the other. Longer repeats and other packings weren't searched, so it needn't be the lowest form, and a real film might reconstruct or break up. r²SCAN's relaxation has 0.1 eV of smearing, and k-points that span 40 Å or more. With those it also tried a start with parallel moments and one with mixed signs. The cell is 0.166 eV lower with moments, so it was relaxed again with them, and the other methods start from those. Each method's final run also started from larger moments, whose state is taken, with no further relaxation, if it's over 3 meV lower. Another magnetic order may be lower still.", "tests": "Our sums gave free electrons' exact conductance within 1% in one, two and three dimensions, but they can miscount at a node or a small gap, usually upwards, unless the mesh there is very fine. Several metals' bulk conductances are within about 1% of those that a second code, our DFT code, gave by another method, and CoSi's and CuAl2's within 3%. A finer mesh moved most tested bulks' by at most about 1%. In seven films, of Cu, Ru, Mo, NiAl, MoP, CoSi and NbAs, a cutoff of 600 eV, 5 Å more vacuum, denser k-points or a finer mesh for the bands moved r²SCAN's conductance by at most 1.1%, its excess energy by 0.4% and its work function by 0.03 eV (0.7%). ", "lab_check": "The conductance hasn't been checked against measurements. The work functions missed our check, on 24 clean faces of ten elements, in films of 1.5 nm or more, against Derry, Kern and Worth's recommended values (as arXiv:1902.07811 quotes them). On average r²SCAN's were 0.28 eV (5.9%) off, PBEsol's 0.20 eV (4.2%) and RPBE's 0.41 eV (8.7%), mostly too low, where our mark was 5%. Their changes between faces were 38 to 43% off, against a mark of 35%, though about 89% had the right sign.", "doubts": ["Some of these results are doubtful; see the notes after them."], "results": {"r²SCAN": {"ballistic_conductance_along": {"[1-10]": {"in_quanta_of_2e2_over_h_per_nm_of_width": 0.711, "per_area_of_the_cross_section_per_fOhm_m2": 0.0486, "the_bulk's_per_fOhm_m2": 0.0521, "over_the_bulk's": 0.933, "quanta_with_the_chemical_potential_shifted_by_eV": {"-0.2": 2.14, "-0.1": 0.855, "+0.1": 1.47, "+0.2": 2.33}, "percent_in_the_up_spin": 94, "conductivity_over_the_bulk's_if_all_states_had_one_lifetime": 0.218}, "[11-1]": {"in_quanta_of_2e2_over_h_per_nm_of_width": 1.06, "per_area_of_the_cross_section_per_fOhm_m2": 0.0725, "the_bulk's_per_fOhm_m2": 0.0291, "over_the_bulk's": 2.49, "quanta_with_the_chemical_potential_shifted_by_eV": {"-0.2": 2.0, "-0.1": 1.18, "+0.1": 2.02, "+0.2": 2.91}, "percent_in_the_up_spin": 94, "conductivity_over_the_bulk's_if_all_states_had_one_lifetime": 1.24}}, "density_of_states_at_the_chemical_potential_per_eV_and_atom_of_the_conductor": 0.207, "the_bulk's_density_of_states": 0.0445, "mean_of_the_two_faces'_work_functions_eV": 4.16, "excess_energy_eV_per_atom": 0.357, "excess_energy_per_nominal_surface_J_m2": 1.83, "moments_in_the_atoms'_spheres_muB": {"least": -0.03, "most": 0.9, "sum": 3.16}}, "PBEsol": {"lengths_scaled_by": 0.9915, "ballistic_conductance_along": {"[1-10]": {"in_quanta_of_2e2_over_h_per_nm_of_width": 3.56, "per_area_of_the_cross_section_per_fOhm_m2": 0.245, "the_bulk's_per_fOhm_m2": 0.0565, "over_the_bulk's": 4.34, "quanta_with_the_chemical_potential_shifted_by_eV": {"-0.2": 2.96, "-0.1": 3.92, "+0.1": 3.02, "+0.2": 2.88}, "percent_in_the_up_spin": 44, "conductivity_over_the_bulk's_if_all_states_had_one_lifetime": 1.7}, "[11-1]": {"in_quanta_of_2e2_over_h_per_nm_of_width": 2.82, "per_area_of_the_cross_section_per_fOhm_m2": 0.195, "the_bulk's_per_fOhm_m2": 0.0316, "over_the_bulk's": 6.16, "quanta_with_the_chemical_potential_shifted_by_eV": {"-0.2": 2.66, "-0.1": 3.73, "+0.1": 3.11, "+0.2": 3.82}, "percent_in_the_up_spin": 44, "conductivity_over_the_bulk's_if_all_states_had_one_lifetime": 3.03}}, "density_of_states_at_the_chemical_potential_per_eV_and_atom_of_the_conductor": 0.664, "the_bulk's_density_of_states": 0.0483, "mean_of_the_two_faces'_work_functions_eV": 4.18, "excess_energy_eV_per_atom": 0.396, "excess_energy_per_nominal_surface_J_m2": 2.06, "moments_in_the_atoms'_spheres_muB": {"least": -0.02, "most": 0.14, "sum": 0.24}}, "RPBE": {"lengths_scaled_by": 1.0074, "ballistic_conductance_along": {"[1-10]": {"in_quanta_of_2e2_over_h_per_nm_of_width": 1.95, "per_area_of_the_cross_section_per_fOhm_m2": 0.133, "the_bulk's_per_fOhm_m2": 0.0556, "over_the_bulk's": 2.39, "quanta_with_the_chemical_potential_shifted_by_eV": {"-0.2": 1.48, "-0.1": 1.88, "+0.1": 2.26, "+0.2": 2.88}, "percent_in_the_up_spin": 51, "conductivity_over_the_bulk's_if_all_states_had_one_lifetime": 0.557}, "[11-1]": {"in_quanta_of_2e2_over_h_per_nm_of_width": 3.32, "per_area_of_the_cross_section_per_fOhm_m2": 0.225, "the_bulk's_per_fOhm_m2": 0.0312, "over_the_bulk's": 7.23, "quanta_with_the_chemical_potential_shifted_by_eV": {"-0.2": 1.56, "-0.1": 2.26, "+0.1": 2.98, "+0.2": 2.81}, "percent_in_the_up_spin": 52, "conductivity_over_the_bulk's_if_all_states_had_one_lifetime": 3.62}}, "density_of_states_at_the_chemical_potential_per_eV_and_atom_of_the_conductor": 0.738, "the_bulk's_density_of_states": 0.0529, "mean_of_the_two_faces'_work_functions_eV": 3.98, "excess_energy_eV_per_atom": 0.313, "excess_energy_per_nominal_surface_J_m2": 1.58, "moments_in_the_atoms'_spheres_muB": {"least": -0.02, "most": 0.74, "sum": 1.88}}, "PBEsol+SOC": {"no_result": "It's magnetic in PBEsol, and we added spin–orbit coupling only where there are no moments."}}, "agreement_on_the_conductance_per_area": {"[1-10]": {"range_across_methods_as_percent_of_their_mean": 138, "it_is": "above the bulk's in some methods, and below it in others"}, "[11-1]": {"range_across_methods_as_percent_of_their_mean": 93, "it_is": "above the bulk's in every method"}}, "inside_the_film": {"about": "In r²SCAN. The shares of the conductance along [1-10] weigh each state by its projections on the atoms' spheres, which favour d orbitals.", "layers": 10, "spacings_of_the_top_layers_in_the_bulk_and_here_A": [[0.372, -0.073], [1.893, 2.056], [0.372, 0.501]], "percent_of_the_conductance_by_layer_from_the_top": [["Nb2", 38.5], ["As2", 2.3], ["Nb2", 12.6], ["As2", 1.4], ["Nb2", 8.8], ["As2", 1.0], ["Nb2", 13.4], ["As2", 1.5], ["Nb2", 19.0], ["As2", 1.6]]}, "structure_in_r²SCAN": {"repeat_A": [[4.9062, 0.0, 0.0], [0.0, 6.3826, 0.0]], "currents'_directions": {"[1-10]": [1.0, 0.0, 0.0], "[11-1]": [0.0, -1.0, 0.0]}, "atoms_A": [["As", 3.791, 0.307, 7.363], ["As", 2.342, 3.498, 7.363], ["Nb", 1.308, 5.808, 7.967], ["Nb", -0.082, 2.616, 7.967], ["As", 1.215, 1.293, 9.767], ["As", 0.011, 4.484, 9.767], ["Nb", 3.672, 0.385, 10.078], ["Nb", 2.461, 3.576, 10.078], ["As", 3.672, 2.218, 12.033], ["As", 2.461, 5.409, 12.033], ["Nb", 1.22, 1.309, 12.372], ["Nb", 0.006, 4.501, 12.372], ["As", 1.247, 3.148, 14.22], ["As", -0.02, -0.043, 14.22], ["Nb", 3.679, 2.258, 14.721], ["Nb", 2.453, 5.45, 14.721], ["As", 3.657, 4.093, 16.776], ["As", 2.476, 0.902, 16.776], ["Nb", 1.186, 3.19, 16.703], ["Nb", 0.041, -0.002, 16.703]], "their_moments_muB": [-0.03, -0.03, 0.72, 0.72, -0.02, -0.02, 0.01, 0.01, 0.0, 0.0, 0.04, 0.04, -0.01, -0.01, -0.01, -0.01, -0.03, -0.03, 0.89, 0.89]}, "notes_on_the_results": {"doubts": ["It has moments in r²SCAN, unlike the bulk in these runs. r²SCAN tends to overestimate a metal's moments, so they may be too large or spurious.", "The methods differ by over half on the largest moment, which is part of their spread.", "In r²SCAN the conductance changes by over half within 0.1 eV of the chemical potential, so a small error in the levels would move it much."]}, "run_times": ["r²SCAN relaxation of a bulk crystal, in VASP, 2 runs (4 atoms): 49 to 277 s each on 16 vCPUs (AMD EPYC).", "r²SCAN bands of a bulk crystal, in VASP (4 atoms): 8,225 s on 32 vCPUs (AMD EPYC).", "PBEsol relaxation of a bulk crystal, in VASP, 2 runs (4 atoms): 22 to 97 s each on 16 vCPUs (AMD EPYC, Intel Xeon).", "PBEsol bands of a bulk crystal, in VASP (4 atoms): 2,937 s on 32 vCPUs (AMD EPYC).", "RPBE relaxation of a bulk crystal, in VASP, 2 runs (4 atoms): 27 to 112 s each on 16 vCPUs (AMD EPYC, Intel Xeon).", "RPBE bands of a bulk crystal, in VASP (4 atoms): 5,113 s on 32 vCPUs (AMD EPYC).", "PBEsol bands with spin–orbit coupling of a bulk crystal, in VASP (4 atoms): 16,429 s on 32 vCPUs (AMD EPYC).", "PBEsol relaxation of a film, in VASP, 2 runs (20 atoms): 1,040 to 1,506 s each on 32 vCPUs (AMD EPYC, Intel Xeon).", "r²SCAN relaxation of a film, in VASP, 2 runs (20 atoms): 1,116 to 3,347 s each on 32 vCPUs (Intel Xeon).", "r²SCAN single point of a film, in VASP, 3 runs (20 atoms): 749 to 5,060 s each on 32 vCPUs (AMD EPYC, Intel Xeon).", "r²SCAN bands of a film, in VASP (20 atoms): 4,974 s on 32 vCPUs (Intel Xeon).", "r²SCAN single point of a bulk crystal, in VASP (4 atoms): 578 s on 16 vCPUs (AMD EPYC).", "PBEsol bands of a film, in VASP (20 atoms): 2,350 s on 32 vCPUs (AMD EPYC).", "PBEsol single point of a film, in VASP (20 atoms): 750 s on 32 vCPUs (Intel Xeon).", "PBEsol single point of a bulk crystal, in VASP (4 atoms): 184 s on 16 vCPUs (AMD EPYC).", "RPBE bands of a film, in VASP (20 atoms): 2,431 s on 32 vCPUs (Intel Xeon).", "RPBE single point of a film, in VASP (20 atoms): 1,539 s on 32 vCPUs (AMD EPYC).", "RPBE single point of a bulk crystal, in VASP (4 atoms): 265 s on 16 vCPUs (AMD EPYC)."]}